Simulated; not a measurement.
{"formula": "Na2Tl2P2S6", "space_group": "C2/m", "property": "relaxed structure and formation energy", "method": {"name": "r²SCAN+rVV10", "program": "our DFT code"}, "notes": ["A learned potential took the relaxation's first steps, and DFT finished it. No distortion of lower symmetry was looked for, except any that an order of spins or orbitals brings, so the crystal may be unstable against one.", "The values with spin–orbit coupling rest on a further run, with no atom moved. All the others leave it out. In our tests on six compounds, our DFT code and VASP differed by 0.01 eV per atom on average in the coupling's effect on the formation energy.", "The hull is built from a list of measured and predicted phases of these elements, in the same method. Most of those were relaxed by a learned potential and then loosely by DFT, which in a few left the potential's cell as it was.", "Without spin–orbit coupling, which lowers free atoms of Tl, Pb, Bi and Po, the cohesive energy is too high.", "A label such as S1 counts that element's sites, in the structure's order.", "The formation energy is relative to bcc Na, hcp Tl, black P (measured enthalpies usually start from red P or else from white P, which lies higher) and orthorhombic S₈.", "Our list of phases has no other structure of this formula, so none was compared.", "The gap in r²SCAN+rVV10 is typically 20 to 30% too narrow, by our tests.", "With spin–orbit coupling a gap in r²SCAN+rVV10 is usually too narrow, so it needn't be nearer the real one than the gap without."], "values": {"formation_energy_eV_per_atom": -0.738, "energy_above_hull_meV_per_atom": 15, "cohesive_energy_eV_per_atom": 3.45, "band_gap_eV": 2.06, "gap_is_direct": false, "least_direct_gap_eV": 2.33, "density_g_per_cm3": 3.9, "volume_Å3_per_atom": 25.18, "magnetic_order": "none", "formation_energy_with_spin_orbit_eV_per_atom": -0.712, "band_gap_with_spin_orbit_eV": 1.9, "least_direct_gap_with_spin_orbit_eV": 2.18, "dimensions_of_bonding": 3, "is_polar": false, "nearest_neighbours_Å": {"P–S": 2.02, "Na–S": 2.83, "Tl–S": 3.15}, "neighbours": {"Na": "6 S (2 at 2.83, 2 at 2.91 and 2 at 2.95 Å) [NaS₆ octahedron, angles 84 to 99°]", "Tl": "6 S (2 at 3.15, 2 at 3.22 and 2 at 3.23 Å) and 2 Tl at 3.65 Å", "P": "3 S (2 at 2.02 and 1 at 2.04 Å) and 1 P at 2.26 Å", "S1": "1 P at 2.04 Å, 2 Na at 2.95 Å and 2 Tl at 3.15 Å", "S2": "1 P at 2.02 Å, 2 Na at 2.83 and 2.91 Å and 2 Tl at 3.22 and 3.23 Å"}, "shortest_distances_of_other_pairs_Å": {"Na–Na": 3.82}, "lowest_mixture_of_other_formulas": [{"formula": "Na4P2S6", "space_group": "C2/m", "share_of_atoms": 0.5, "formation_energy_eV_per_atom": -1.01, "structure_is_from": "the Materials Project"}, {"formula": "Tl4P2S6", "space_group": "Pbca", "share_of_atoms": 0.5, "formation_energy_eV_per_atom": -0.497, "structure_is_from": "the Materials Project"}], "energy_above_that_mixture_meV_per_atom": 15}, "structure": {"cell": {"a": 6.603, "b": 11.541, "c": 8.277, "beta": 106.66}, "sites": [["Na", "4g", 0, 0.1665, 0], ["Tl", "4h", 0, 0.317, 0.5], ["P", "4i", 0.4433, 0, 0.8576], ["S", "4i", 0.2899, 0, 0.2205], ["S", "8j", 0.2289, 0.3536, 0.2091]], "relaxed_in": "r²SCAN+rVV10", "before_relaxation": {"source": "a calculated one, made by putting other elements into a structure from the Materials Project or the Crystallography Open Database and relaxing it with the learned potential PET-OMat", "space_group": "C2/m", "cell": {"a": 6.889, "b": 11.7, "c": 8.345, "beta": 105.2}, "sites": [["Na", "4g", 0, 0.1656, 0], ["Tl", "4h", 0, 0.3163, 0.5], ["P", "4i", 0.4449, 0, 0.8586], ["S", "4i", 0.3, 0, 0.2255], ["S", "8j", 0.2192, 0.3545, 0.2037]]}}, "notes_on_the_results": {"notes": ["Through its 6 S, Na shares edges with 3 Na and 4 Tl, and corners with 4 Tl and 6 P. Through its 6 S, Tl shares edges with 4 Na, 3 Tl and 2 P, and corners with 4 Na and 2 P. Through its 3 S, P shares edges with 2 Tl, and corners with 6 Na and 2 Tl.", "No moments survive from a start with parallel spins.", "The band gap is indirect, from a point near k = (0.33, 0, −0.2) to the zone-boundary point k = (0, 1, 0). The least direct gap lies at the zone-boundary point k = (0, 1, 0). Here k is in the reciprocal axes of the conventional cell."], "on_the_method": {"known_error": "On compounds with a large volume per atom in our tests, it missed measured formation enthalpies by 0.06 eV per atom and volumes by 1.7% on average. Its competing phases and elements may have used any of our builds. Put on one zero, their energies agreed within 0.13 meV per atom in nine of ten, but about one magnetic run in fifty ended in another state."}}, "run_times": {"relaxation_and_ground_state": ["Our DFT code, r²SCAN+rVV10 single point, 2 runs (12 atoms): 13 s (3×3×3 k-mesh) and 22 s (30 k-points, spin-polarised) on 4 vCPUs (Intel Xeon).", "Our DFT code, r²SCAN+rVV10 relaxation, 2 runs (12 atoms): 22 s (180 k-points, 2 steps) and 23 s (30 k-points, 9 steps) on 16 vCPUs (Intel Xeon).", "Our DFT code, r²SCAN+rVV10 single point with band energies, 2 runs (12 atoms, 40 k-points): 4 s (bands at 31 k-points) and 5 s (bands at 77 k-points) on 16 vCPUs (AMD EPYC).", "Our DFT code, r²SCAN+rVV10+SOC single point with band energies, 2 runs (12 atoms, 3×3×3 k-mesh): 5 s (bands at 13 k-points) and 5 s (with a search for the band edges over many further k-points) on 16 vCPUs (AMD EPYC).", "Together these used 19 vCPU-minutes."]}}